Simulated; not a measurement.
{"step": "CH2CCH2* → CH2CCH* + H*", "face": "Mo(111)", "about": "Part of a network of reactions for the thermal atomic layer deposition of Mo on itself. The slab was cut from the crystal at rev-vdW-DF2's lattice (a = 3.149 Å), and is 9.7 Å thick, with its lowest 50% of atoms held. In rev-vdW-DF2 its surface energy is 8% above that of the lowest face that was tried, (110). In rev-vdW-DF2's tests of this slab with Cl, CO and an adatom, a finer k-mesh than the energies' moved an energy of adsorption by up to 0.03 eV (1.5%), a wider cell (where the site was the same) by 0.010 eV (0.6%), and more held layers by 0.06 eV (3.7%), where the percentages are of those energies' mean size.", "method": "Plane-wave PAW DFT in our DFT code. rev-vdW-DF2 made the structures and vibrations, from starts that learned potentials proposed, and r²SCAN+rVV10, optB88-vdW and RPBE are single points on those structures. optB88-vdW is close kin to rev-vdW-DF2, so their agreement shows little, and RPBE has no dispersion, so it binds large fragments too weakly. A star marks what is adsorbed. Each fragment is alone in its cell on a clean face, where a film that grows is crowded and rough. Energies are electronic, with no zero-point energy unless they say so. The slab is Mo84, with its lowest 42 atoms held, in a cell of 1.20 nm² by 25 Å, with a dipole correction. Its k-mesh is 2×2 shifted for structures and 3×3 shifted for energies, which are extrapolated from a Gaussian smearing of 0.2 eV. Each energy had a search for lower electronic states. rev-vdW-DF2's also tested for a magnet, and the other methods have spin only where it found one. Wavenumbers are with the slab held still, so by the reduced mass the stretch of a bond to one of its atoms is too low, by up to about half where that atom is much the lighter. Reactants and products are each at their lowest found, and apart, from runs that aren't among those timed here. Free molecules and solids were relaxed in rev-vdW-DF2 too, in cells and meshes of their own, and each method has one cutoff for them and the slab. Atoms count as bonded within 1.22 times the sum of their covalent radii plus 0.1 Å, and hollows of different stacking aren't told apart.", "search": "The learned potential PET-MAD began 18 scans and 40 guesses with the bonds half made, and refined the lowest, which it also tried at 24 other places. Another learned potential climbed from 32 copies of the lowest tops. DFT tried 2 of the lowest paths, and a lower one may exist. Moves between sites and conformers are taken to be faster than the step. One calculator jumped between all these structures, which is the likely cause of any warning on its trajectory's energy.", "known_errors": ["Against 15 barriers of small molecules on Ru, Rh, Ir and NiAl, derived from measurements (three are those of functionals that match molecular beams, one of them RPBE), the mean absolute error was 0.41 eV (46% of the mean size) in rev-vdW-DF2, 0.50 (55%) in r²SCAN+rVV10, 0.35 (39%) in optB88-vdW and 0.16 (18%) in RPBE. On average rev-vdW-DF2 put the 7 from the gas 0.56 eV (77%) too low, the 5 splittings on the surface 0.29 eV (31%) too low and the 3 recombinations 0.28 eV (22%) too high. In rev-vdW-DF2, 29 differences between them of over 0.2 eV (0.87 on average) were 58% off, and 86% had the right sign. So rev-vdW-DF2 missed our pass mark (0.2 eV and 25%, with differences under 50% off and 85% right in sign). RPBE met it. Trends between faces are barely tested. No measured case had a halogen, a precursor or a large ligand, or was on Mo or a silicide.", "A random 162 steps were searched again on PET-MAD alone, about three times as hard and from another seed. In rev-vdW-DF2 its top was over 0.1 eV lower (about 14% of a typical barrier) in 24, and that much higher in 11. Only 10 of the lower ones were converged saddles that lead to the products, and those were at most 0.5 eV lower.", "As a test of the program alone, VASP made r²SCAN+rVV10 single points on the same structures for 1099 steps of smaller fragments without spin. Its barriers differed from our DFT code's by a mean 0.004 eV (0.6% of their mean size), and by at most 0.03."], "outcome": "The top is a saddle that was converged on DFT's forces, with a negative curvature along its mode. DFT relaxations from its two sides gave the structures before and after it. Those could stop at 0.05 eV/Å, so either may be a shelf and no true minimum.", "top_above_the_reactants_eV": {"rev-vdW-DF2": 0.25, "r²SCAN+rVV10": 0.22, "optB88-vdW": 0.44, "RPBE": 0.51, "range": "0.29 eV, 82% of their mean size (0.22 eV without RPBE)"}, "top_above_the_free_molecule_eV": {"rev-vdW-DF2": -2.39, "r²SCAN+rVV10": -2.69, "optB88-vdW": -2.11, "RPBE": -1.19, "range": "1.50 eV, 72% of their mean size (0.58 eV without RPBE)", "signs": "agree"}, "reaction_energy_eV": {"rev-vdW-DF2": -0.79, "r²SCAN+rVV10": -0.9, "optB88-vdW": -0.63, "RPBE": -0.56, "range": "0.34 eV, 47% of their mean size (0.27 eV without RPBE)", "signs": "agree"}, "rates": {"about": "By transition-state theory, at kT/h over the highest in free energy of the top and the two sides, with no tunnelling, diffusion or count of equivalent paths. Where two fragments meet, a constant is per site, and is to be multiplied by both coverages. The adsorbate's atoms vibrate harmonically on a rigid slab, with imaginary modes and those under 50 cm⁻¹ raised to that, which understates the entropy of what is loosely bound.", "°C": [200, 300, 400], "forward": {"rev-vdW-DF2_zero_point_change_to_the_top_eV": -0.15, "rev-vdW-DF2_prefactor_over_the_top_at_300_°C_per_s": "3.7e+12", "log10_rate_constant_per_s": {"rev-vdW-DF2": [11.6, 11.8, 11.9], "r²SCAN+rVV10": [11.8, 12.0, 12.1], "optB88-vdW": [9.5, 10.0, 10.5], "RPBE": [8.8, 9.5, 10.0], "range": [3.0, 2.5, 2.1], "range_without_RPBE": [2.3, 2.0, 1.6]}}, "backward": {"rev-vdW-DF2_zero_point_change_to_the_top_eV": 0.0, "rev-vdW-DF2_prefactor_over_the_top_at_300_°C_per_s": "5.9e+12", "log10_rate_constant_per_s": {"rev-vdW-DF2": [1.8, 3.7, 5.1], "r²SCAN+rVV10": [0.9, 3.0, 4.4], "optB88-vdW": [1.3, 3.4, 4.8], "RPBE": [1.4, 3.4, 4.8], "range": [0.9, 0.7, 0.7], "range_without_RPBE": [0.9, 0.7, 0.7]}}, "from_the_gas": {"about": "Of an ideal gas that is trapped at every collision, and then either leaves or takes this step, on 15 sites a nm².", "collisions_per_site_and_s_at_10_Pa": [13000.0, 12000.0, 11000.0], "log10_chance_per_collision": {"rev-vdW-DF2": [0.0, 0.0, 0.0], "r²SCAN+rVV10": [0.0, 0.0, 0.0], "optB88-vdW": [0.0, 0.0, 0.0], "RPBE": [0.0, 0.0, 0.0], "range": [0.0, 0.0, 0.0], "range_without_RPBE": [0.0, 0.0, 0.0]}}}, "in_rev-vdW-DF2": {"apart": {"CH2CCH2*": "C to 2 Mo; C to 3 Mo; C to 1 Mo", "CH2CCH*": "C to 4 Mo (×2); C to 1 Mo", "H*": "H to 2 Mo"}, "along_the_path": {"before": {"eV_against_the_top_on_the_structures_mesh": -0.08, "parting_C5–H6_Å": 1.19, "bonded": "C to 1 Mo; C to 4 Mo (×2); H to 2 Mo"}, "top": {"eV_against_the_top_on_the_structures_mesh": 0.0, "parting_C5–H6_Å": 1.46, "bonded": "C to 1 Mo; C to 4 Mo (×2); H to 2 Mo"}, "after": {"eV_against_the_top_on_the_structures_mesh": -0.91, "parting_C5–H6_Å": 2.9, "bonded": "C to 1 Mo; C to 4 Mo (×2); H to 3 Mo"}}, "at_the_top": {"bonds_to_the_slab_Å": {"C1–Mo(s)": [2.22], "C4–Mo(s)": [2.28, 2.28, 2.44, 2.46], "C5–Mo(s)": [2.25, 2.32, 2.35, 2.41], "H6–Mo(s)": [1.97, 1.97]}, "own_bonds_Å": {"C1–H2": 1.1, "C1–H3": 1.1, "C1–C4": 1.45, "C4–C5": 1.5, "C5–H7": 1.13}, "bader_charge_e": -1.54, "bader_charges_e": {"C1": -0.28, "H2": 0.01, "H3": 0.02, "C4": -0.55, "C5": -0.58, "H6": -0.17, "H7": 0.01}, "work_function_eV": {"clean": 4.27, "with_it": 4.16}, "d_band_centre_of_the_bonded_atoms_when_clean_eV": -0.16, "largest_move_of_a_slab_atom_Å": 0.1, "wavenumbers_cm-1": "815i 182 248 304 329 372 433 524 569 776 824 883 984 1034 1100 1155 1291 1380 2613 2934 3024", "structure_Å": "C1 0.00 0.00 1.86; H2 -0.37 -0.77 2.55; H3 0.68 0.72 2.32; C4 -0.90 0.49 0.83; C5 -2.24 -0.15 0.69; H6 -3.32 0.77 1.05; H7 -2.44 -0.82 1.58; Mo(s) 1.03 -0.83 0.08; Mo(s) -1.44 -0.32 -1.40; Mo(s) 0.27 1.72 -0.69; Mo(s) -2.29 2.12 0.05; Mo(s) -4.08 0.22 -0.68; Mo(s) -3.11 -2.29 0.01"}}, "notes": ["No barrier was sought between the gas and its adsorbed state."], "run_times": ["a search for a fragment's poses with the learned potential PET-MAD (91 atoms): 392 s on 16 vCPUs (AMD EPYC).", "a search for a step's saddles with the learned potential PET-MAD (91 atoms): 226 s on 16 vCPUs (AMD EPYC).", "rev-vdW-DF2 search for a saddle and its ends in our DFT code, with the learned potential PET-MAD choosing the steps (91 atoms): 1,542 s on 16 vCPUs (Intel Xeon).", "rev-vdW-DF2 relaxation of a slab in our DFT code (84 atoms): 71 s on 16 vCPUs (Intel Xeon).", "rev-vdW-DF2 single point on a slab in our DFT code, with a search for lower electronic states, 3 runs (84 to 91 atoms): 55 to 929 s each on 16 vCPUs (AMD EPYC, Intel Xeon).", "r²SCAN+rVV10 single point on a slab in our DFT code, with a search for lower electronic states, 2 runs (84 to 91 atoms): 183 to 454 s each on 16 vCPUs (AMD EPYC, Intel Xeon).", "optB88-vdW single point on a slab in our DFT code, with a search for lower electronic states, 2 runs (84 to 91 atoms): 81 to 257 s each on 16 vCPUs (Intel Xeon).", "RPBE single point on a slab in our DFT code, with a search for lower electronic states, 2 runs (84 to 91 atoms): 74 to 168 s each on 16 vCPUs (AMD EPYC, Intel Xeon).", "searches for saddles and their ends with a learned potential, and not DFT (91 atoms): 18 s on one shared H100.", "rev-vdW-DF2 force constants of an adsorbate by finite differences in our DFT code, 2 runs (91 atoms): 411 to 542 s each on 16 vCPUs (AMD EPYC)."]}